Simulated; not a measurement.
{"formula": "Ba5Si2As", "space_group": "I4/mcm", "property": "electric field gradients and quadrupole couplings", "method": {"name": "r²SCAN", "program": "dft", "known_error": "In our tests on 74 crystals, none a known magnet or with a U, 83 quadrupole couplings lay typically 10% from the measured ones, but small ones can be far off, and in four salts with nearly degenerate d orbitals Fe's Mössbauer splittings were mostly 1.6 to 3 times too large."}, "notes": ["The gradients are for atoms at rest. Vzz is the tensor's principal value of largest size. A coupling is the size of eQVzz/h, for the isotope's tabulated quadrupole moment Q (Stone, IAEA, INDC(NDS)-0833, 2021). A site's number counts its element's sites in the structure's order.", "The gradients are those of the magnetic state, whose order, uneven filling of the orbitals or slight distortion can give a site a gradient or an asymmetry that the structure's symmetry forbids. Where it makes a site's atoms differ, the largest is given. An NQR line leaves out the hyperfine field of that order, which would split it.", "The remaining notes are on the crystal's structure and ground state.", "r²SCAN can give a metal moments that are too large, or that the real one lacks, and can choose the wrong order."], "caution": "The crystal's structure or ground state is in some doubt; see the notes after the results.", "structure": {"cell": {"a": 8.606, "c": 15.913}, "sites": [["Ba", "4c", 0, 0, 0], ["Ba", "16l", 0.1778, 0.6778, 0.1443], ["Si", "8h", 0.3977, 0.8977, 0], ["As", "4a", 0, 0, 0.25]], "relaxed_in": "r²SCAN", "starting_structure": "a calculated one from the Alexandria database"}, "values": {"sites": {"Ba1": {"Vzz_1e21_V_per_m2": 15.5, "asymmetry": 0.0, "isotope": "137Ba", "quadrupole_coupling_size_MHz": 88.2, "highest_NQR_line_MHz": 44.1}, "Ba2": {"Vzz_1e21_V_per_m2": 5.03, "asymmetry": 0.22, "isotope": "137Ba", "quadrupole_coupling_size_MHz": 28.7, "highest_NQR_line_MHz": 14.5}, "Si": {"Vzz_1e21_V_per_m2": 3.02, "asymmetry": 0.23}, "As": {"Vzz_1e21_V_per_m2": 4.79, "asymmetry": 0.0, "Vzz_axis": "along c (towards a neighbouring Ba)", "isotope": "75As", "quadrupole_coupling_size_MHz": 36.0, "highest_NQR_line_MHz": 18.0}}}, "ground_state": {"method": "r²SCAN", "program": "dft", "energy_above_hull_meV_per_atom": 22, "magnetic_order": "ferromagnetic", "kind_of_order_is_decided_in_this_method": false}, "notes_on_the_results": {"notes": ["By Löwdin's projections, As's p orbital along the axis of Vzz holds 1.31 electrons, and the two across it 1.35 each on average. These counts move charge from anions to cations, so they compare only between sites with like neighbours, and to about 0.03 electron. In our tests an imbalance of under 0.2 electron followed the gradient poorly.", "The remaining notes are on the crystal's structure and ground state.", "The magnetic order is undecided, since a rougher run with opposed spins, which are slight within the atomic spheres, ended near or below parallel spins and wasn't followed up."]}, "run_times": {"this_property": ["r²SCAN single point with electric field gradients (16 atoms, 75 k-points, spin-polarised): 21 s on 16 vCPUs (AMD EPYC).", "r²SCAN single point (16 atoms, 75 k-points, spin-polarised): 29 s on 16 vCPUs (AMD EPYC).", "Together these used 13 vCPU-minutes."]}}